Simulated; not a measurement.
{"formula": "RhPdCuSn", "space_group": "F-43m", "property": "relaxed structure and formation energy", "method": {"name": "r²SCAN", "program": "dft", "known_error": "On alloys and other crystals with few anions or none in our tests, it missed measured formation enthalpies by 0.05 eV per atom and volumes by 1.5% on average. Its competing phases and elements may have used any of our builds. Put on one zero, their energies agreed within 0.13 meV per atom in nine of ten, but about one magnetic run in fifty ended in another state."}, "notes": ["A learned potential took the relaxation's first steps, and DFT finished it. No distortion of lower symmetry was looked for, except any that an order of spins or orbitals brings, so the crystal may be unstable against one.", "The values with spin–orbit coupling rest on a further run, with no atom moved. All the others leave it out.", "The hull is built from a list of measured and predicted phases of these elements, in the same method. Most of those were relaxed by a learned potential and then loosely by DFT, which in a few left the potential's cell as it was.", "In our tests the cohesive energies of 22 transition metals missed by 0.4 eV per atom on average, and a compound carries its elements' errors in proportion.", "The states at the Fermi level are averaged over about 0.1 eV.", "The formation energy is relative to fcc Rh, fcc Pd (ferromagnetic in r²SCAN, unlike the real metal; the moments lower that metal by about 10 meV per Pd atom), fcc Cu and grey Sn.", "Our list of phases has no other structure of this formula, so none was compared.", "r²SCAN puts grey tin, the reference for Sn, about 0.1 eV per atom too far below white tin, the metal (against the real difference in Mehl et al., arXiv:2010.07168). So a metal's formation energy can be about 0.1 eV too high for each Sn atom, as our fit to measured intermetallics also finds, with a wide scatter. That changes its energy above the hull only where elemental Sn is a competing phase."], "values": {"formation_energy_eV_per_atom": -0.359, "energy_above_hull_meV_per_atom": 22, "cohesive_energy_eV_per_atom": 4.53, "band_gap_eV": 0.0, "states_at_fermi_level_per_eV_per_atom": 0.58, "unenhanced_sommerfeld_coefficient_mJ_per_K2_per_mol_of_atoms": 1.37, "density_g_per_cm3": 10.87, "volume_Å3_per_atom": 14.96, "magnetic_order": "none", "formation_energy_with_spin_orbit_eV_per_atom": -0.355, "band_gap_with_spin_orbit_eV": 0.0, "states_at_fermi_level_with_spin_orbit_per_eV_per_atom": 0.58, "dimensions_of_bonding": 3, "is_polar": false, "nearest_neighbours_Å": {"Pd–Cu": 2.69, "Rh–Sn": 2.69}, "neighbours": {"Rh": "4 Sn at 2.69 Å, 4 Cu at 2.69 Å and 6 Pd at 3.10 Å", "Pd": "4 Cu at 2.69 Å, 4 Sn at 2.69 Å and 6 Rh at 3.10 Å", "Cu": "4 Pd at 2.69 Å, 4 Rh at 2.69 Å and 6 Sn at 3.10 Å", "Sn": "4 Rh at 2.69 Å, 4 Pd at 2.69 Å and 6 Cu at 3.10 Å"}, "lowest_mixture_of_other_formulas": [{"formula": "Rh2CuSn", "space_group": "Fm-3m", "share_of_atoms": 0.5, "formation_energy_eV_per_atom": -0.368, "structure_is_from": "the Materials Project"}, {"formula": "Pd2Sn", "space_group": "Pnma", "share_of_atoms": 0.375, "formation_energy_eV_per_atom": -0.528, "structure_is_from": "the Materials Project"}, {"formula": "Cu", "share_of_atoms": 0.125}], "energy_above_that_mixture_meV_per_atom": 22}, "structure": {"cell": {"a": 6.208}, "sites": [["Rh", "4a", 0, 0, 0], ["Pd", "4b", 0.5, 0.5, 0.5], ["Cu", "4c", 0.25, 0.25, 0.25], ["Sn", "4d", 0.75, 0.75, 0.75]], "relaxed_in": "r²SCAN", "before_relaxation": {"source": "a calculated one from the Alexandria database", "space_group": "F-43m", "cell": {"a": 6.283}, "sites": [["Rh", "4a", 0, 0, 0], ["Pd", "4b", 0.5, 0.5, 0.5], ["Cu", "4c", 0.25, 0.25, 0.25], ["Sn", "4d", 0.75, 0.75, 0.75]]}}, "notes_on_the_results": {"notes": ["No lower state came from starting with parallel or opposed spins."]}, "run_times": {"relaxation_and_ground_state": ["The learned potential PET-MAD, first guess at the structure, which DFT may not use (4 atoms): 12 s on 4 vCPUs (AMD EPYC).", "r²SCAN single point, 7 runs: from 5 s (4 atoms, 8×8×8 k-mesh, light settings) to 17 s (8 atoms, 256 k-points, spin-polarised, light settings) on 4 vCPUs (AMD EPYC), summing to 64 s.", "r²SCAN relaxation, 2 runs (4 atoms, 4 steps): 7 s (9×9×9 k-mesh) and 15 s (15×15×15 k-mesh) on 4 vCPUs (AMD EPYC).", "r²SCAN single point with band energies (4 atoms, 9×9×9 k-mesh, bands at 132 k-points): 9 s on 4 vCPUs (AMD EPYC).", "r²SCAN single point with density of states (4 atoms, 13×13×13 k-mesh): 10 s on 4 vCPUs (AMD EPYC).", "r²SCAN+SOC single point with density of states (4 atoms, 13×13×13 k-mesh): 13 s on 16 vCPUs (AMD EPYC).", "Together these used 11 vCPU-minutes."]}}